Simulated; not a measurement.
{"formula": "BaZnP2O7", "space_group": "P-1", "property": "surface energy and band edges", "of": {"face": "(0 1 0)", "termination": "ZnO2, with O at 0.31 Å beneath it as cut"}, "method": {"name": "r²SCAN on a slab, with HSE06 for the band edges that are marked so", "program": "dft", "known_error": "In our tests on ten faces, ionisation energies were on average 0.4 eV off in HSE06 and 0.8 in r²SCAN, and up to 1.1 and 1.7 too low (MgO), and seven faces' affinities 0.3 and 0.4 eV off on average, and up to 0.9 and 1.2; the surface energy is untested."}, "notes": ["The band edges are the crystal's own, and leave out the face's states in the gap.", "The cut breaks 5.0 Ba–O (2.86 Å) and 5.0 Zn–O (2.01 Å) bonds per nm², for the two new faces together.", "The slab is bare and stoichiometric. A learned potential (PET-OMat) chose its cut and starting positions, from which r²SCAN relaxed it, with its middle held. A reconstruction may have been missed.", "The remaining notes are on the crystal's structure and ground state.", "The gap in r²SCAN is typically 20 to 30% too narrow, by our tests."], "structure": {"cell": {"a": 5.311, "b": 7.357, "c": 7.595, "alpha": 102.57, "beta": 92.5, "gamma": 94.11}, "sites": [["Ba", "2i", 0.2018, 0.2765, 0.4317], ["Zn", "2i", 0.2007, 0.1119, 0.8946], ["P", "2i", 0.2972, 0.7689, 0.2855], ["P", "2i", 0.2949, 0.6887, 0.8998], ["O", "2i", 0.0677, 0.8857, 0.2974], ["O", "2i", 0.1112, 0.8447, 0.9061], ["O", "2i", 0.2153, 0.5218, 0.7534], ["O", "2i", 0.2702, 0.6275, 0.0901], ["O", "2i", 0.2951, 0.6521, 0.426], ["O", "2i", 0.4315, 0.2311, 0.1031], ["O", "2i", 0.4559, 0.1087, 0.7033]], "relaxed_in": "r²SCAN", "starting_structure": "a measured one from the Crystallography Open Database", "slab": {"atoms": 66, "thickness_A": 21.5, "surface_cell": {"a": 5.31, "b": 7.6, "gamma": 87.5}}}, "values": {"surface_energy_J_per_m2": 0.42, "ionisation_energy_eV": 7.25, "electron_affinity_eV": 1.99, "ionisation_energy_hse06_eV": 8.1, "electron_affinity_hse06_eV": 1.59, "gap_at_face_eV": 4.9, "filled_surface_states_above_valence_top_eV": 0.36, "tensile_surface_stress_averaged_over_directions_N_per_m": 0.4, "outer_atoms_move_out_from_slab_middle_A": {"O": -0.11, "Zn": -0.48}}, "ground_state": {"method": "r²SCAN", "program": "dft", "energy_above_hull_meV_per_atom": 0, "magnetic_order": "none"}, "notes_on_the_results": {"notes": ["Another cut of this face gives 0.38 J/m²."]}, "run_times": {"this_property": ["The learned potential PET-OMat, first guess at the structure, which DFT may not use (22 atoms): 11 s on 4 vCPUs (AMD EPYC).", "The learned potential PET-OMat, screening and relaxations of candidate slabs, 4 runs: from 2.2 min (at most 128 atoms, 1 face) to 11 min (at most 128 atoms, 15 faces) on 16 vCPUs, summing to 21 min.", "r²SCAN relaxation in a fixed cell, 8 runs (cell with vacuum): from 27 s (44 atoms, 9 k-points, 7 steps) to 48 s (44 atoms, 12 k-points, 9 steps) on 16 vCPUs (AMD EPYC), summing to 5.3 min.", "r²SCAN single point, 13 runs: from 8 s (22 atoms, 48 k-points) to 32 s (66 atoms, 12 k-points, cell with vacuum) on 16 vCPUs (AMD EPYC), summing to 4.0 min.", "r²SCAN single point, 2 runs: 16 s (22 atoms, 45 k-points) and 39 s (44 atoms, 4 k-points, cell with vacuum) on 4 vCPUs (AMD EPYC).", "r²SCAN single point with band energies, 4 runs (66 atoms, cell with vacuum): from 50 s (9 k-points, bands at 20 k-points) to 62 s (12 k-points, bands at 29 k-points) on 16 vCPUs (AMD EPYC), summing to 3.8 min.", "r²SCAN single point with band energies, 2 runs (22 atoms, 24 k-points, bands at 1 k-point): 12 s each on 4 vCPUs (AMD EPYC).", "HSE06 single point with band energies (22 atoms, 24 k-points, bands at 1 k-point): 24 s on 16 vCPUs (AMD EPYC).", "HSE06 single point, 4 runs (44 atoms, cell with vacuum): from 7.1 min to 12 min (both of those: 6 k-points) on 16 vCPUs (AMD EPYC), summing to 38 min.", "Together these used 19 vCPU-hours.", "These runs were for 4 cuts of its faces together."]}}